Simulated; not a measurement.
{"formula": "Ca3Zn2In3", "space_group": "Cmcm", "property": "relaxed structure and formation energy", "method": {"name": "r²SCAN", "program": "dft", "known_error": "On alloys and other crystals with few anions or none in our tests, it missed measured formation enthalpies by 0.05 eV per atom and volumes by 1.5% on average. Its competing phases and elements may have used any of our builds. Put on one zero, their energies agreed within 0.13 meV per atom in nine of ten, but about one magnetic run in fifty ended in another state."}, "notes": ["A learned potential took the relaxation's first steps, and DFT finished it. No distortion of lower symmetry was looked for, except any that an order of spins or orbitals brings, so the crystal may be unstable against one.", "The hull is built from a list of measured and predicted phases of these elements, in the same method. Most of those were relaxed by a learned potential and then loosely by DFT, which in a few left the potential's cell as it was.", "The states at the Fermi level are averaged over about 0.1 eV.", "A label such as Ca1 counts that element's sites, in the structure's order.", "The formation energy is relative to fcc Ca, hcp Zn and tetragonal In.", "Our list of phases has no other structure of this formula, so none was compared."], "values": {"formation_energy_eV_per_atom": -0.472, "energy_above_hull_meV_per_atom": 27, "cohesive_energy_eV_per_atom": 2.52, "band_gap_eV": 0.0, "states_at_fermi_level_per_eV_per_atom": 0.54, "unenhanced_sommerfeld_coefficient_mJ_per_K2_per_mol_of_atoms": 1.27, "density_g_per_cm3": 4.84, "volume_Å3_per_atom": 25.54, "magnetic_order": "none", "dimensions_of_bonding": 3, "is_polar": false, "nearest_neighbours_Å": {"Zn–In": 2.7, "Ca–In": 3.27, "Ca–Zn": 3.27}, "neighbours": {"Ca1": "5 In (1 at 3.27, 2 at 3.30 and 2 at 3.33 Å), 4 Zn at 3.35 Å and 6 Ca (2 at 3.84 and 4 at 4.06 Å)", "Ca2": "4 Zn (2 at 3.27, 1 at 3.31 and 1 at 3.62 Å), 7 In (4 at 3.30, 1 at 3.46 and 2 at 3.47 Å) and 4 Ca (1 at 3.84, 1 at 3.92 and 2 at 4.06 Å)", "Zn": "4 In (2 at 2.70, 1 at 2.77 and 1 at 2.94 Å) and 6 Ca at 3.27 to 3.62 Å", "In1": "2 Zn at 2.77 Å (112° apart) and 7 Ca (1 at 3.27 and 6 at 3.30 Å)", "In2": "3 Zn (2 at 2.70 and 1 at 2.94 Å), 1 In at 3.03 Å and 6 Ca at 3.30 to 3.47 Å"}, "lowest_mixture_of_other_formulas": [{"formula": "CaZnIn", "space_group": "Pnma", "share_of_atoms": 0.75, "formation_energy_eV_per_atom": -0.47, "structure_is_from": "OQMD"}, {"formula": "CaIn", "space_group": "I4/mmm", "share_of_atoms": 0.25, "formation_energy_eV_per_atom": -0.586, "structure_is_from": "the Materials Project"}], "energy_above_that_mixture_meV_per_atom": 27}, "structure": {"cell": {"a": 4.617, "b": 11.255, "c": 15.73}, "sites": [["Ca", "4c", 0, 0.1364, 0.25], ["Ca", "8f", 0, 0.4148, 0.1085], ["Zn", "8f", 0, 0.2914, 0.6041], ["In", "4c", 0, 0.8458, 0.25], ["In", "8f", 0, 0.1233, 0.0386]], "relaxed_in": "r²SCAN", "before_relaxation": {"source": "a calculated one from the Alexandria database", "space_group": "Cmcm", "cell": {"a": 4.661, "b": 11.376, "c": 15.745}, "sites": [["Ca", "4c", 0, 0.1395, 0.25], ["Ca", "8f", 0, 0.4163, 0.1082], ["Zn", "8f", 0, 0.2914, 0.6049], ["In", "4c", 0, 0.8514, 0.25], ["In", "8f", 0, 0.1225, 0.0389]]}}, "notes_on_the_results": {"notes": ["No lower state came from starting with parallel or opposed spins."]}, "run_times": {"relaxation_and_ground_state": ["The learned potential PET-MAD, first guess at the structure, which DFT may not use (16 atoms): 10 s on 4 vCPUs (Intel Xeon).", "r²SCAN single point, 2 runs (16 atoms): 21 s (96 k-points, light settings) and 40 s (24 k-points, spin-polarised) on 4 vCPUs.", "r²SCAN single point, 8 runs: from 11 s (16 atoms, 96 k-points, spin-polarised, light settings) to 30 s (32 atoms, 48 k-points, spin-polarised, light settings) on 16 vCPUs (AMD EPYC), summing to 2.5 min.", "r²SCAN relaxation (16 atoms, 120 k-points, 5 steps): 21 s on 16 vCPUs (AMD EPYC).", "r²SCAN single point with band energies (16 atoms, 120 k-points, bands at 112 k-points): 25 s on 16 vCPUs (AMD EPYC).", "Together these used 57 vCPU-minutes."]}}